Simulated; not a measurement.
{"material": "amorphous Sn₆₀Mg₂₄Ge₁₆ oxide", "nominal_atomic_percent": {"Ge": 5.8, "Mg": 8.7, "O": 63.77, "Sn": 21.74}, "how_its_cells_were_made": "The learned potential PET-MAD-S 1.6 cooled 6 melts of about 101 atoms (starting temperature 2900 to 3500 K) at 64 to 77 K/ps, with its pressure corrected to DFT's, to 45% of their starting temperature, and then to 300 K in a few ps. VASP, in r²SCAN+rVV10 without spin, then relaxed each glass's atoms and volume at 0 K. Springs kept the hot anions from pairing. So fast a quench leaves more disorder than a real glass has, and the composition may really crystallise or unmix.", "cell": "Number 1 of 6. One cell's values scatter about the glass's.", "atoms_in_the_cell": {"Ge": 6, "Mg": 9, "O": 65, "Sn": 22}, "structure": {"method": "A learned potential's quench, last relaxed in r²SCAN+rVV10 by our DFT code.", "cubic_cell_side_angstrom": 10.808, "positions_angstrom": {"Ge": [[1.05, 6.64, 0.2], [8.31, 2.96, 0.87], [3.85, 3.43, 9.79], [10.79, 8.4, 5.4], [2.53, 8.06, 8.62], [10.67, 0.79, 4.7]], "Mg": [[0.41, 3.59, 9.93], [9.78, 9.7, 7.74], [0.24, 10.12, 2.13], [2.2, 5.51, 5.04], [8.07, 0.44, 2.32], [7.69, 5.54, 1.87], [5.88, 4.27, 7.52], [8.25, 10.19, 4.95], [5.52, 0.42, 3.94]], "O": [[8.66, 2.37, 2.53], [6.15, 5.42, 9.13], [7.98, 7.09, 9.85], [6.56, 0.37, 5.6], [9.98, 4.07, 6.07], [3.02, 1.25, 7.87], [5.72, 0.83, 1.84], [0.27, 2.48, 3.91], [4.96, 2.33, 10.62], [7.42, 3.88, 5.03], [9.31, 0.79, 8.3], [9.21, 1.67, 5.53], [4.0, 3.68, 8.07], [7.04, 9.89, 3.31], [9.29, 5.11, 3.07], [10.56, 7.87, 7.15], [7.72, 1.32, 0.16], [6.01, 7.83, 7.71], [2.55, 6.88, 1.14], [2.3, 2.6, 10.04], [4.31, 9.47, 6.73], [1.17, 7.33, 9.44], [10.22, 5.09, 8.91], [5.16, 5.4, 6.0], [0.81, 0.24, 10.8], [5.43, 7.43, 0.93], [1.81, 9.05, 5.61], [5.8, 0.61, 8.67], [3.86, 4.77, 0.06], [2.01, 9.75, 8.37], [6.17, 8.04, 5.13], [3.57, 0.23, 4.59], [6.54, 6.1, 3.37], [10.51, 7.29, 1.11], [3.33, 7.21, 4.52], [1.62, 4.98, 6.94], [0.47, 2.64, 8.16], [3.92, 8.04, 9.73], [8.44, 5.99, 7.2], [2.89, 2.65, 2.09], [1.06, 4.9, 0.41], [1.29, 0.2, 3.57], [1.37, 1.3, 5.89], [0.34, 6.52, 5.15], [7.98, 9.4, 7.0], [10.35, 10.14, 5.86], [1.46, 5.32, 3.17], [8.59, 4.66, 0.28], [4.51, 8.98, 2.82], [8.05, 7.55, 1.89], [5.23, 2.5, 3.88], [2.86, 3.44, 5.2], [0.44, 8.43, 3.54], [9.89, 2.48, 0.01], [9.3, 10.22, 1.16], [4.41, 4.69, 2.71], [7.78, 3.45, 8.17], [3.02, 7.04, 7.36], [6.75, 9.34, 10.45], [3.91, 10.49, 10.74], [9.0, 8.04, 4.86], [9.55, 0.02, 3.57], [2.14, 9.36, 1.8], [6.72, 3.74, 1.51], [9.66, 9.38, 9.61]], "Sn": [[9.4, 2.55, 7.34], [10.63, 6.53, 3.12], [9.2, 3.41, 4.23], [4.53, 7.4, 6.13], [8.22, 5.18, 9.18], [2.7, 4.81, 1.71], [5.89, 0.41, 10.63], [3.75, 8.59, 0.93], [8.67, 8.51, 0.27], [6.14, 10.22, 7.21], [2.4, 0.58, 9.74], [2.15, 3.05, 7.08], [5.03, 2.76, 1.88], [2.62, 9.11, 3.75], [6.37, 8.05, 2.96], [9.68, 0.54, 10.26], [10.58, 5.78, 7.04], [7.71, 7.54, 6.33], [2.67, 10.63, 6.49], [5.94, 7.37, 9.74], [2.34, 1.96, 3.93], [5.72, 4.5, 4.27]]}}, "density": {"method": "The volume that VASP's r²SCAN+rVV10 gave after the learned potential's quench.", "known_error": "It was 4% from the measured density (root mean square) in 45 oxide glasses and dense films.", "g_per_cm3": 5.66}, "thermal_conductivity": {"method": "Calculated by the harmonic theory of Allen and Feldman, in r²SCAN+rVV10 without spin, by our plane-wave PAW DFT code. That relaxed the cell's atoms again at its volume, to 0.003 eV/Å, and found its force constants by perturbation theory, at 500 eV and Γ. They were interpolated to 4×4×4 wavevectors, with the long-ranged forces of the Born charges. A mode's diffusivity sums its couplings to the others by the heat flux, and we gave that sum's delta function a Gaussian's standard deviation of 1.1 meV, which is four spacings of the lower half of the modes. The modes have Bose–Einstein statistics, and the structure is frozen at every temperature. Anharmonicity, the long free paths of sound waves, any electrons' heat and a film's interfaces are left out.", "known_error": "It usually reads low, and it failed its check on films. For about 55 bulk oxide glasses at room temperature, it gave a median 0.8 of the measured value, and 0.65 to 1.1 for eight in ten. About a quarter of those were measured as diffusivities, which we multiplied by our own heat capacities. For 19 oxide and nitride films the median was 0.8 too, but that range was 0.5 to 1.6, and it predicted the changes between one laboratory's films no better than assuming none. In–Zn and In–Ga–Zn oxides read 0.45 to 0.75, and no oxide of Hf or Zr could be checked. Other temperatures are nearly unchecked, and the cold values can be much lower still, as Si₃N₄'s was at 100 K.", "at_300_k_w_per_m_k": 0.832, "along_x_y_and_z_at_300_k_w_per_m_k": [0.811, 0.821, 0.864], "by_temperature_w_per_m_k": {"100 K": 0.423, "150 K": 0.583, "200 K": 0.696, "250 K": 0.776, "300 K": 0.832, "400 K": 0.902, "500 K": 0.94, "600 K": 0.963}}, "dielectric_response": {"method": "Perturbation theory in r²SCAN+rVV10 by our DFT code, on a shifted 2×2×2 mesh, with the ions' part from the harmonic modes at Γ. One soft mode can dominate that part in a cell.", "known_error": "These weren't themselves checked against measurements. In 356 oxide cells both constants were a median 2% above those of a method in VASP, whose static constant erred by about 25% against measured oxides. That one was 1.6 to 1.8 times too high for five of nine films with much La or Zr, and only 0.4 to 0.6 of the four highest measured constants, those of Nb₂O₅, SrTa₂O₆, LaLuO₃ and a bismuth borate.", "electronic_dielectric_constant": 3.84, "static_dielectric_constant": 11.9, "mean_born_charges_e": {"Ge": 3.59, "Mg": 2.18, "O": -1.98, "Sn": 3.97}}, "run_times": ["r²SCAN+rVV10 relaxation, perturbation theory with a field and Allen–Feldman sums in our DFT code (102 atoms): 643 s on 16 vCPUs (AMD EPYC)."]}